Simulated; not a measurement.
{"formula": "LiSrTeI", "space_group": "R-3m", "property": "electric field gradients and quadrupole couplings", "method": {"name": "r²SCAN+rVV10", "program": "dft", "known_error": "In our tests on 74 crystals, 83 quadrupole couplings of various elements lay typically 10% from the measured ones, and within 25% four times in five, though small ones can be far off."}, "notes": ["The gradients are for atoms at rest. Vzz is the tensor's principal value of largest size. A coupling is the size of eQVzz/h, for the isotope's tabulated quadrupole moment Q (Stone, IAEA, INDC(NDS)-0833, 2021).", "Spin–orbit coupling is left out, which can move the gradients at and beside Te and I. In our tests it moved some heavy elements' by next to nothing, and Bi's in Bi₂Se₃ by over half.", "The remaining notes are on the crystal's structure and ground state.", "The gap in r²SCAN+rVV10 is typically 20 to 30% too narrow, by our tests.", "With spin–orbit coupling a gap in r²SCAN+rVV10 is usually too narrow, so it needn't be nearer the real one than the gap without."], "values": {"sites": {"Li": {"Vzz_1e21_V_per_m2": 0.0}, "Sr": {"Vzz_1e21_V_per_m2": 0.091, "asymmetry": 0.0, "isotope": "87Sr", "quadrupole_coupling_size_MHz": 0.671, "highest_NQR_line_MHz": 0.112}, "Te": {"Vzz_1e21_V_per_m2": -0.69, "asymmetry": 0.0}, "I": {"Vzz_1e21_V_per_m2": -0.43, "asymmetry": 0.0, "Vzz_axis": "along c", "isotope": "127I", "quadrupole_coupling_size_MHz": 7.22, "highest_NQR_line_MHz": 2.17}}}, "structure": {"cell": {"a": 4.671, "c": 44.066}, "sites": [["Li", "6c", 0, 0, 0.1881], ["Sr", "6c", 0, 0, 0.4134], ["Te", "6c", 0, 0, 0.1246], ["I", "6c", 0, 0, 0.295]], "relaxed_in": "r²SCAN+rVV10", "starting_structure": "a calculated one from the Alexandria database"}, "ground_state": {"method": "r²SCAN+rVV10", "program": "dft", "energy_above_hull_meV_per_atom": 31, "magnetic_order": "none"}, "notes_on_the_results": {"notes": ["By Löwdin's projections, I's p orbital along the axis of Vzz holds 1.79 electrons, and the two across it 1.77 each on average. These counts move charge from anions to cations, so they compare only between sites with like neighbours, and to about 0.03 electron. In our tests an imbalance of under 0.2 electron followed the gradient poorly.", "At Li, Vzz is under 0.005 in size, and is counted as zero."]}, "run_times": {"this_property": ["r²SCAN+rVV10 single point with electric field gradients (8 atoms, 128 k-points): 19 s on 4 vCPUs (Intel Xeon).", "r²SCAN+rVV10 single point (8 atoms, 128 k-points): 20 s on 4 vCPUs (Intel Xeon).", "Together these used 2.6 vCPU-minutes."]}}